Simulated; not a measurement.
{"formula": "C6H10N2S2", "space_group": "C2/c", "property": "effective masses", "method": {"name": "r²SCAN+rVV10 without spin–orbit coupling or phonons, as the bare bands' conductivity masses, averaged over each edge's carriers at 300 K", "program": "The DFT code and BoltzTraP2 26.3.1"}, "notes": ["A carrier's mass is the harmonic mean over directions.", "The distance to the next band is the least at one k-point, among the states within 0.1 eV of the edge.", "Values are capped at 50 mₑ. A heavier mass is only rough, and the interpolation's noise can make it far too light.", "Coordinates of k are in the reciprocal axes of the conventional cell."], "caution": "The crystal's structure or ground state is in some doubt; see the notes after the results.", "structure": {"cell": {"a": 10.379, "b": 7.323, "c": 10.208, "beta": 96.51}, "sites": [["C", "8f", 0.0451, 0.1325, 0.1964], ["C", "8f", 0.072, 0.1902, 0.747], ["C", "8f", 0.2061, 0.0431, 0.5914], ["H", "8f", 0.0988, 0.3075, 0.6901], ["H", "8f", 0.1245, 0.1972, 0.8461], ["H", "8f", 0.1674, 0.1241, 0.5058], ["H", "8f", 0.2103, 0.3869, 0.3565], ["H", "8f", 0.2648, 0.4096, 0.9409], ["N", "8f", 0.1071, 0.0237, 0.6799], ["S", "8f", 0.0593, 0.3207, 0.1061]], "relaxed_in": "r²SCAN+rVV10", "starting_structure": "a measured one from the Crystallography Open Database"}, "values": {"electron_mass_mₑ": 5.7, "electron_masses_by_direction_mₑ": {"along b": 3.1, "at 7° from [10−1]": 6.1, "at 8° from [101]": 26}, "electron_density_of_states_mass_mₑ": 5.4, "effective_density_of_conduction_states_at_300_K_per_cm3": 3.1e+20, "conduction_bottom_at": "Γ", "distance_to_the_next_conduction_band_eV": 0.0, "hole_mass_mₑ": 6.8, "hole_masses_by_direction_mₑ": {"along c": 3.4, "along b": 7.7, "normal to the bc plane": "over 50"}, "hole_density_of_states_mass_mₑ": 11, "effective_density_of_valence_states_at_300_K_per_cm3": 8.6e+20, "valence_top_at": "zone-boundary point k = (0.5, 0.5, 0)", "distance_to_the_next_valence_band_eV": 0.0}, "ground_state": {"method": "r²SCAN+rVV10", "program": "dft", "energy_above_hull_meV_per_atom": 181, "magnetic_order": "none"}, "notes_on_the_results": {"notes": ["Holes, whose edge lies at the zone-boundary point k = (0.5, 0.5, 0): 3.36 mₑ along c, 7.67 along b and 96 normal to the bc plane, with a harmonic mean of 6.84. Their density-of-states mass, with all bands and valleys, is 10.5 mₑ. At the edge's own wavevector, the next band lies 0.20 eV lower. Among the states within 0.1 eV of the edge, that vertical distance falls to zero.", "The remaining notes are on the crystal's structure and ground state.", "Its volume ends 6% smaller than in the measured structure from which it began. The calculation leaves out thermal and zero-point expansion.", "In our tests on crystals of molecules, so narrow a gap in r²SCAN+rVV10 was typically 25 to 40% narrower than HSE06's, which may itself be too narrow."], "on_the_method": {"known_error": "We have no test on crystals of molecules or on bands as narrow as its electrons' and holes', whose masses depend strongly on the functional, and whose real carriers often hop as small polarons."}}, "run_times": {"this_property": ["r²SCAN+rVV10 single point with band energies, 6 runs (40 atoms, 30 k-points): from 6 s (bands at 1 k-point) to 24 s (bands at 320 k-points) on 16 vCPUs (AMD EPYC), summing to 95 s.", "BoltzTraP2, band interpolation and Boltzmann transport (40 atoms, 5 bands, 397 irreducible k-points): 3 s on 4 vCPUs (AMD EPYC).", "Together these used 26 vCPU-minutes."]}}